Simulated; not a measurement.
{"formula": "Ba2LaSbO6", "space_group": "C2/m", "property": "Raman spectrum", "method": {"name": "harmonic modes at Γ, from force constants, Born charges and Raman tensors by perturbation theory in r²SCAN, with Placzek's formula for a powder's areas at 532 nm and 300 K, off resonance", "program": "The DFT code, with our own scripts for the modes, their symmetries and their areas", "known_error": "In our tests on 40 insulators, half of 110 measured Raman lines were met within 1.4%, and nine in ten within 7%; the line of largest area was the one that is measured strongest in 8 of 10 crystals (whose spectra we took from memory), and no efficiency was set against a measured one."}, "notes": ["Strongest means of largest area. Widths aren't calculated, and a narrow line may stand taller.", "Only a few kinds of bond are examined in naming a mode's motion, so it may also stretch others.", "The values leave out spin–orbit coupling.", "The remaining notes are on the crystal's structure and ground state.", "The gap in r²SCAN is typically 20 to 30% too narrow, by our tests."], "values": {"lines_allowed_by_symmetry": 12, "strongest_line_cm-1": 56, "strongest_line_percent_of_area": 39, "strongest_line_efficiency_1e-9_per_cm_per_sr": 200, "total_efficiency_1e-9_per_cm_per_sr": 520, "lines": [{"frequency_cm-1": 41, "symmetry": "Bg", "area_percent_of_strongest": null, "kinetic_energy_and_motion": "O 98%; turns SbO₆ groups"}, {"frequency_cm-1": 56, "symmetry": "Bg", "area_percent_of_strongest": 100, "kinetic_energy_and_motion": "O 90%; turns SbO₆ groups"}, {"frequency_cm-1": 96, "symmetry": "Bg", "area_percent_of_strongest": 18, "kinetic_energy_and_motion": "Ba 87%"}, {"frequency_cm-1": 96, "symmetry": "Ag", "area_percent_of_strongest": 4, "kinetic_energy_and_motion": "Ba 99%"}, {"frequency_cm-1": 102, "symmetry": "Ag", "area_percent_of_strongest": 6, "kinetic_energy_and_motion": "Ba 96%"}, {"frequency_cm-1": 159, "symmetry": "Ag", "area_percent_of_strongest": 12, "kinetic_energy_and_motion": "O 96%; turns SbO₆ groups"}, {"frequency_cm-1": 356, "symmetry": "Bg", "area_percent_of_strongest": 5, "kinetic_energy_and_motion": "O 99%; bends SbO₆ groups"}, {"frequency_cm-1": 361, "symmetry": "Ag", "area_percent_of_strongest": 3, "kinetic_energy_and_motion": "O 99%; bends SbO₆ groups"}, {"frequency_cm-1": 369, "symmetry": "Ag", "area_percent_of_strongest": 12, "kinetic_energy_and_motion": "O 100%; bends SbO₆ groups"}, {"frequency_cm-1": 525, "symmetry": "Ag", "area_percent_of_strongest": 26, "kinetic_energy_and_motion": "O 100%; stretches Sb–O antisymmetrically"}, {"frequency_cm-1": 528, "symmetry": "Bg", "area_percent_of_strongest": 26, "kinetic_energy_and_motion": "O 100%; stretches Sb–O antisymmetrically"}, {"frequency_cm-1": 721, "symmetry": "Ag", "area_percent_of_strongest": 46, "kinetic_energy_and_motion": "O 100%; stretches Sb–O symmetrically"}], "optical_modes_by_where_symmetry_allows_them": {"Raman": "7Ag + 5Bg", "infrared": "6Au + 9Bu"}, "mean_electronic_permittivity": 4.01}, "structure": {"cell": {"a": 10.554, "b": 6.095, "c": 6.152, "beta": 125.24}, "sites": [["Ba", "4i", 0.2481, 0, 0.7441], ["La", "2a", 0, 0, 0], ["Sb", "2d", 0, 0.5, 0.5], ["O", "4i", 0.2721, 0, 0.2139], ["O", "8j", 0.0312, 0.2689, 0.3045]], "relaxed_in": "r²SCAN", "starting_structure": "a calculated one from the Materials Project"}, "ground_state": {"method": "r²SCAN", "program": "dft", "energy_above_hull_meV_per_atom": 0, "magnetic_order": "none"}, "notes_on_the_results": {"notes": ["Its lines under 50 cm⁻¹ aren't counted among the strongest, in the shares or in the efficiencies. They lie close to the laser's own line, and their areas go nearly as the inverse square of an unsure frequency. As calculated, and in percent of the strongest line above 50 cm⁻¹, the area is 76 at 41 cm⁻¹.", "In the vibration at 56 cm⁻¹, with the largest move of an atom taken as 0.1 Å, the first-order changes of length include −0.11 to +0.11 Å for Ba–O (2.75 to 3.23 Å long, and changing most at 3.08).", "For the three strongest lines above 50 cm⁻¹, the sites with at least 15% of the kinetic energy are: O1 (50%) and O2 (40%) in the Bg line at 56 cm⁻¹; O2 (68%) and O1 (32%) in the Ag line at 721 cm⁻¹; O2 (100%) in the Bg line at 528 cm⁻¹. An element's sites are numbered in the structure's order.", "A separate calculation of its harmonic spectrum, by frozen waves, found no imaginary mode at its own wavevectors.", "The remaining notes are on the crystal's structure and ground state.", "The crystal's relaxation began in space group P2_1/c with 20 atoms in the primitive cell, and ended within 0.03 Å of the higher symmetry of space group C2/m."]}, "run_times": {"this_property": ["r²SCAN DFPT Γ-point phonons, permittivity and Born charges with their ground state (10 atoms, 60 k-points, further k-points of its own for the field's response): 18 s on 16 vCPUs (AMD EPYC).", "r²SCAN DFPT Raman tensors and χ⁽²⁾ with their ground state (10 atoms, 3×3×3 k-mesh, further k-points of its own for the field's response): 37 s on 16 vCPUs (AMD EPYC).", "Together these used 15 vCPU-minutes."]}}